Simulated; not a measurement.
{"formula": "Y3HfN4", "space_group": "Cmmm", "property": "shifts of the vibrations at Γ with pressure", "method": {"name": "harmonic modes at Γ, from force constants by perturbation theory in r²SCAN, in cells with 2% less and more volume, with the shape and atoms relaxed", "program": "The DFT code, with our own scripts for the modes and their slopes", "known_error": "In our only test on a metal, Sb, the slope was nearly twice the measured one, while in 14 insulators without moments, half of 62 measured slopes, all under 10 cm⁻¹ per GPa, were met within 0.4."}, "notes": ["A Grüneisen parameter is −d ln ν/d ln V, and a slope is that times the frequency over the bulk modulus, both at zero pressure and 0 K.", "In our tests, two codes' Grüneisen parameters differed by up to 0.15 for lines above 170 cm⁻¹, and mostly by up to 0.4 for those from 90 to 150, and none under 90 was compared. For a line near 90 cm⁻¹ that pressure softens fast, they were −5.9 and −4.4.", "In our tests on 20 non-magnetic metals in r²SCAN, 1.5 times the k-points along each axis changed the highest line's Grüneisen parameter by 3% or less in 18, and by 10 and 14% in the other two.", "The k-points can move a metal's low modes far: in our tests a denser mesh raised one by half in one metal, and made a large imaginary one real in another.", "The values leave out spin–orbit coupling."], "caution": "Some of these results are doubtful; see the notes after them.", "structure": {"cell": {"a": 6.789, "b": 9.559, "c": 3.375}, "sites": [["Y", "2a", 0, 0, 0], ["Y", "4f", 0.25, 0.25, 0.5], ["Hf", "2b", 0.5, 0, 0], ["N", "4h", 0.2673, 0, 0.5], ["N", "4i", 0, 0.2606, 0]], "relaxed_in": "r²SCAN", "starting_structure": "a calculated one from the Alexandria database"}, "values": {"highest_mode_slope_cm-1_per_GPa": 3.7, "highest_mode_gruneisen_parameter": 1.2, "least_gruneisen_parameter_of_modes_from_50_cm-1": 1.2, "modes": [{"frequency_cm-1": 108, "symmetry": "B1u", "allowed_in": "infrared", "gruneisen_parameter": 3.4, "slope_cm-1_per_GPa": 1.9, "kinetic_energy_and_motion": "Hf 57%, Y 41%"}, {"frequency_cm-1": 124, "symmetry": "B2u", "allowed_in": "infrared", "gruneisen_parameter": 2.8, "slope_cm-1_per_GPa": 1.8, "kinetic_energy_and_motion": "Y 54%, Hf 44%"}, {"frequency_cm-1": 148, "symmetry": "B3u", "allowed_in": "infrared", "gruneisen_parameter": 2.0, "slope_cm-1_per_GPa": 1.5, "kinetic_energy_and_motion": "Y 71%, Hf 29%"}, {"frequency_cm-1": 165, "symmetry": "Au", "allowed_in": "neither Raman nor infrared", "gruneisen_parameter": 1.9, "slope_cm-1_per_GPa": 1.6, "kinetic_energy_and_motion": "Y 100%"}, {"frequency_cm-1": 182, "symmetry": "B3u", "allowed_in": "infrared", "gruneisen_parameter": 1.44, "slope_cm-1_per_GPa": 1.3, "kinetic_energy_and_motion": "Y 82%, Hf 18%"}, {"frequency_cm-1": 186, "symmetry": "B1u", "allowed_in": "infrared", "gruneisen_parameter": 1.2, "slope_cm-1_per_GPa": 1.1, "kinetic_energy_and_motion": "Y 92%"}, {"frequency_cm-1": 214, "symmetry": "B2u", "allowed_in": "infrared", "gruneisen_parameter": 2.86, "slope_cm-1_per_GPa": 3.1, "kinetic_energy_and_motion": "Y 76%"}, {"frequency_cm-1": 285, "symmetry": "B3u", "allowed_in": "infrared", "gruneisen_parameter": 1.24, "slope_cm-1_per_GPa": 1.8, "kinetic_energy_and_motion": "Y 85%"}, {"frequency_cm-1": 302, "symmetry": "B2u", "allowed_in": "infrared", "gruneisen_parameter": 1.25, "slope_cm-1_per_GPa": 1.9, "kinetic_energy_and_motion": "Y 91%"}, {"frequency_cm-1": 353, "symmetry": "B1u", "allowed_in": "infrared", "gruneisen_parameter": 2.24, "slope_cm-1_per_GPa": 4.0, "kinetic_energy_and_motion": "N 90%"}, {"frequency_cm-1": 354, "symmetry": "B2u", "allowed_in": "infrared", "gruneisen_parameter": 1.71, "slope_cm-1_per_GPa": 3.1, "kinetic_energy_and_motion": "N 75%, Y 25%"}, {"frequency_cm-1": 360, "symmetry": "B3u", "allowed_in": "infrared", "gruneisen_parameter": 2.11, "slope_cm-1_per_GPa": 3.9, "kinetic_energy_and_motion": "N 92%; stretches Y–N and Hf–N"}, {"frequency_cm-1": 390, "symmetry": "Ag", "allowed_in": "Raman", "gruneisen_parameter": 1.96, "slope_cm-1_per_GPa": 3.9, "kinetic_energy_and_motion": "N 100%; stretches Hf–N and Y–N"}, {"frequency_cm-1": 407, "symmetry": "B2g", "allowed_in": "Raman", "gruneisen_parameter": 1.91, "slope_cm-1_per_GPa": 4.0, "kinetic_energy_and_motion": "N 100%; stretches Hf–N and Y–N"}, {"frequency_cm-1": 431, "symmetry": "B3u", "allowed_in": "infrared", "gruneisen_parameter": 1.63, "slope_cm-1_per_GPa": 3.6, "kinetic_energy_and_motion": "N 95%; stretches Y–N"}, {"frequency_cm-1": 434, "symmetry": "B1u", "allowed_in": "infrared", "gruneisen_parameter": 1.57, "slope_cm-1_per_GPa": 3.5, "kinetic_energy_and_motion": "N 96%; stretches Y–N"}, {"frequency_cm-1": 469, "symmetry": "B3g", "allowed_in": "Raman", "gruneisen_parameter": 1.55, "slope_cm-1_per_GPa": 3.7, "kinetic_energy_and_motion": "N 100%; stretches Y–N"}, {"frequency_cm-1": 483, "symmetry": "B1g", "allowed_in": "Raman", "gruneisen_parameter": 1.54, "slope_cm-1_per_GPa": 3.8, "kinetic_energy_and_motion": "N 100%; stretches Y–N"}, {"frequency_cm-1": 505, "symmetry": "B2u", "allowed_in": "infrared", "gruneisen_parameter": 1.27, "slope_cm-1_per_GPa": 3.3, "kinetic_energy_and_motion": "N 98%; stretches Y–N"}, {"frequency_cm-1": 541, "symmetry": "Ag", "allowed_in": "Raman", "gruneisen_parameter": 1.39, "slope_cm-1_per_GPa": 3.9, "kinetic_energy_and_motion": "N 100%"}, {"frequency_cm-1": 599, "symmetry": "B1g", "allowed_in": "Raman", "gruneisen_parameter": 1.2, "slope_cm-1_per_GPa": 3.7, "kinetic_energy_and_motion": "N 100%; stretches Y–N"}], "bulk_modulus_GPa": 196, "percent_change_of_axes_for_1_percent_of_volume": {"a": 0.33, "b": 0.33, "c": 0.34}}, "ground_state": {"method": "r²SCAN", "program": "dft", "energy_above_hull_meV_per_atom": 10, "magnetic_order": "none"}, "notes_on_the_results": {"notes": ["If it's really a metal, free electrons largely hide the infrared lines.", "A separate calculation of its harmonic spectrum, by frozen waves, found no imaginary mode at its own wavevectors."]}, "run_times": {"this_property": ["r²SCAN relaxation in a fixed cell, 6 runs (8 atoms, 864 k-points): from 10 s (2 steps) to 17 s (3 steps) on 16 vCPUs (AMD EPYC), summing to 81 s.", "r²SCAN DFPT Γ-point phonons with their ground state, 3 runs (8 atoms, 864 k-points): 8.4 to 10 min each on 16 vCPUs (AMD EPYC), summing to 28 min.", "Together these used 7.9 vCPU-hours."]}}